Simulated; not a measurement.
{"formula": "Ti4C2S", "space_group": "Cmcm", "property": "plasma frequency and Fermi velocity", "method": {"name": "r²SCAN", "program": "The DFT code and BoltzTraP2 26.3.1", "known_error": "In our tests on 28 metals, its plasma frequencies missed the measured ones by 13% in the median and were mostly too high, most of all in the magnets Fe and FeSn, at 1.7 and 2.6 times the measured."}, "notes": ["BoltzTraP2 interpolated the bands from 574 irreducible k-points. The sums over the Fermi surface are at 300 K, without spin–orbit coupling. The plasma frequency is Drude's, unscreened. All electrons are taken to have one mean free path λ, which isn't calculated. Correlations that make electrons heavier are left out."], "structure": {"cell": {"a": 3.161, "b": 10.286, "c": 10.602}, "sites": [["Ti", "4a", 0, 0, 0], ["Ti", "4c", 0, 0.432, 0.25], ["Ti", "8f", 0, 0.2639, 0.6098], ["C", "8f", 0, 0.3643, 0.063], ["S", "4c", 0, 0.1079, 0.25]], "relaxed_in": "r²SCAN", "starting_structure": "a calculated one from the Alexandria database"}, "values": {"plasma_frequency_eV": 2.68, "rms_fermi_velocity_1e5_m_per_s": 2.45, "resistivity_times_mean_free_path_1e-16_ohm_m2": 17.9, "lowest_plasma_frequency_eV": 2.18, "highest_plasma_frequency_eV": 3.36, "resistivity_times_mean_free_path_along_best_axis_1e-16_ohm_m2": 12.0, "resistivity_times_mean_free_path_along_worst_axis_1e-16_ohm_m2": 25.8}, "ground_state": {"method": "r²SCAN", "program": "dft", "energy_above_hull_meV_per_atom": 47, "magnetic_order": "none"}, "notes_on_the_results": {"notes": ["The plasma frequency is 3.36 eV along a, 2.36 along b and 2.18 along c, with a root mean square of 2.68. On their own k-mesh, these sums have 0.57 states per eV and atom at the Fermi level.", "The resistivity times λ is 12.0 × 10⁻¹⁶ Ω m² along a, 22.0 along b and 25.8 along c, with a harmonic mean of 17.9."]}, "run_times": {"this_property": ["r²SCAN single point with band energies, 5 runs (14 atoms, 324 k-points): from 9 s (bands at 96 k-points) to 21 s (bands at 574 k-points) on 16 vCPUs (AMD EPYC), summing to 82 s.", "BoltzTraP2, band interpolation and Boltzmann transport, 3 runs (14 atoms, 8 bands): from 7 s (96 irreducible k-points) to 10 s (574 irreducible k-points) on 4 vCPUs (AMD EPYC), summing to 25 s.", "Together these used 24 vCPU-minutes."]}}